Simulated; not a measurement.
{"formula": "Sc4SiAsS2", "space_group": "P2/m", "property": "electric field gradients and quadrupole couplings", "method": {"name": "r²SCAN", "program": "dft", "known_error": "In our tests on 74 crystals, 83 quadrupole couplings of various elements lay typically 10% from the measured ones, and within 25% four times in five, though small ones can be far off."}, "notes": ["The gradients are for atoms at rest. Vzz is the tensor's principal value of largest size. A coupling is the size of eQVzz/h, for the isotope's tabulated quadrupole moment Q (Stone, IAEA, INDC(NDS)-0833, 2021). A site's number counts its element's sites in the structure's order."], "caution": "Some of these results are doubtful; see the notes after them.", "values": {"sites": {"Sc1": {"Vzz_1e21_V_per_m2": -0.81, "asymmetry": 0.19, "isotope": "45Sc", "quadrupole_coupling_size_MHz": 4.33, "highest_NQR_line_MHz": 0.925}, "Sc2": {"Vzz_1e21_V_per_m2": 0.83, "asymmetry": 0.35, "isotope": "45Sc", "quadrupole_coupling_size_MHz": 4.41, "highest_NQR_line_MHz": 0.933}, "Si": {"Vzz_1e21_V_per_m2": 0.47, "asymmetry": 0.56}, "As": {"Vzz_1e21_V_per_m2": -0.36, "asymmetry": 0.88, "Vzz_axis": "along b", "isotope": "75As", "quadrupole_coupling_size_MHz": 2.73, "highest_NQR_line_MHz": 1.53}, "S1": {"Vzz_1e21_V_per_m2": -0.91, "asymmetry": 0.16, "isotope": "33S", "quadrupole_coupling_size_MHz": 1.52, "highest_NQR_line_MHz": 0.764}, "S2": {"Vzz_1e21_V_per_m2": -1.04, "asymmetry": 0.41, "isotope": "33S", "quadrupole_coupling_size_MHz": 1.75, "highest_NQR_line_MHz": 0.897}}}, "structure": {"cell": {"a": 6.561, "b": 3.777, "c": 6.579, "beta": 109.36}, "sites": [["Sc", "2m", 0.2465, 0, 0.7527], ["Sc", "2n", 0.2465, 0.5, 0.248], ["Si", "1a", 0, 0, 0], ["As", "1e", 0.5, 0.5, 0], ["S", "1f", 0, 0.5, 0.5], ["S", "1g", 0.5, 0, 0.5]], "relaxed_in": "r²SCAN", "starting_structure": "a calculated one from the Alexandria database"}, "ground_state": {"method": "r²SCAN", "program": "dft", "energy_above_hull_meV_per_atom": 26, "magnetic_order": "none"}, "notes_on_the_results": {"notes": ["At As, a coarser mesh of k-points changes the gradient by 17%.", "By Löwdin's projections, As's p orbital along the axis of Vzz holds 1.38 electrons, and the two across it 1.38 each on average. These counts move charge from anions to cations, so they compare only between sites with like neighbours, and to about 0.03 electron. In our tests an imbalance of under 0.2 electron followed the gradient poorly.", "At Sc1, Sc2, Si, S1 and S2, a coarser mesh of k-points may change the gradient by up to a quarter, or by 0.04 × 10²¹ V/m² where it is small.", "Where the asymmetry is near 1, Vzz's sign and axis say little."]}, "run_times": {"this_property": ["r²SCAN single point with electric field gradients, 2 runs (8 atoms): 13 s (1,170 k-points) and 35 s (2,662 k-points) on 16 vCPUs (AMD EPYC).", "r²SCAN single point (8 atoms, 616 k-points): 8 s on 16 vCPUs (AMD EPYC).", "Together these used 15 vCPU-minutes."]}}